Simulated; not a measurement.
{"material": "amorphous SiO₂/largely crystalline HfO₂ with an oxide layer of 75% Ga and 25% Mo", "family": "dipole layers between amorphous silica and largely crystalline hafnia", "design": {"dopant": "Mo", "codopant": "Ga", "share": 75}, "added_cations_1e14_per_cm2": {"Ga": 5.44, "Mo": 1.81}, "method": "Learned potentials made this structure. NEP89 quenched the two films, and PET-MAD relaxed them, and then, with every mass set to 25 u, melted the middle of the stack at 5000 K, held it at 3200 K for 4.5 ps, cooled it to 1400 K in 9 ps and then to 100 K, and relaxed it. r²SCAN at 500 eV (PAW, Γ point, dipole correction) then relaxed it for up to 12 steps, towards 0.12 eV/Å. Atoms tagged 0 stayed where the potentials put them, and those tagged 2 moved as one body. The undoped stacks' and crystalline oxides' values were calculated beforehand in the DFT code, with the same PAW files. A threshold shift is the vacuum step of a blank, which is the same stack with a layer of HfO₂, less this stack's.", "check_against_measurements": "This method missed its check: for six elements, differences between mean shifts were 0.32 V off, where 0.25 was allowed and predicting no change gives 0.44. That supports a large change's direction, and not its size. The other quantities are unchecked. No measured shift was compared for Ga. No measured shift was compared for Mo.", "limits": "There is no silicon channel, gate metal or fixed charge, and the layer was put at the interface by hand. The potentials have no explicit long-range electrostatics. PET-MAD's energies favour large dipoles more than r²SCAN's do, so it probably exaggerates differences between layers. The slab's free faces can set its gap. The melt's height is fixed by an assumed volume for each oxide, which the added thickness mostly repeats.", "note": "This is one small glass. Its step scatters from glass to glass by 0.6 to 1.2 V, depending on the layer, so only the mean of many is a prediction. A state's shares are as the DFT code divides it among the atoms, and another division would give other shares.", "zero_of_the_shifts": "The blank only adds HfO₂ to HfO₂, which should shift nothing, yet its vacuum step lies 0.26 ± 0.05 V from that of the stack with no layer, for an unknown cause. So the zero of these shifts is unsure by about that much, and those from the blank were mostly more negative than the measured ones.", "threshold_shift_of_all_cells_V": {"mean": 0.204, "standard_error": 0.068, "cells": 126, "mean_from_the_stack_with_no_layer": 0.467}, "r2SCAN": {"vacuum_step_hafnia_less_silica_eV": -1.772, "slab_gap_eV": 2.629, "highest_filled_state_shares": {"Si": 0.01, "O": 0.95, "Hf": 0.0, "Mo": 0.0, "Ga": 0.04}, "lowest_empty_state_shares": {"Si": 0.01, "O": 0.39, "Hf": 0.03, "Mo": 0.55, "Ga": 0.01}, "threshold_shift_V": 1.151, "largest_force_left_eV_per_angstrom": 0.08, "dopants": {"Ga": {"effective_coordination_number": 4.14, "oxygen_bond_angstrom": 1.882, "share_of_its_oxygens_on_Si": 0.43, "share_of_its_oxygens_on_Hf": 0.57}, "Mo": {"effective_coordination_number": 4.65, "oxygen_bond_angstrom": 1.845, "share_of_its_oxygens_on_Si": 0.1, "share_of_its_oxygens_on_Hf": 0.8}}, "Si_O_Si_bridges": 40, "oxygens_on_one_Si": 16, "O_O_bonds": 0}, "structure_from_the_learned_potentials": {"cell_angstrom": [10.5, 10.5, 29.0], "elements": "Si O O Si Si O O O O Si O O O Si O Si O Si O O O O Si O Si Si Si Si O O Si O O O Si Si Si Si O O O O Si O O O Si O O O O O O O O Si O O O O O O O O O Si O Si O Si O Si O O O Hf O O Hf O Hf Hf Hf O O Hf Hf O Hf O O O Hf O Hf O O O O O Hf Hf O O Hf O Hf O O O O O O Hf Hf O O Hf O O O O O Hf O Hf O O O Hf O Hf O O O Hf Hf O O Hf O O O O Mo Ga O O O O Ga O Ga O O Mo O O Ga O O O Ga Ga O O O", "tags": "01111010111010101101110001110011001101001000010100111111110111100010000121221121212121122221121111212221221111211112212212112222221221121211212111111111111111111111111", "positions_angstrom": [[6.169, 8.598, 8.402], [3.404, 2.474, 11.53], [9.779, 3.123, 9.753], [9.712, 10.059, 11.05], [7.74, 4.14, 12.95], [3.147, 6.063, 6.643], [2.514, 5.004, 10.919], [7.966, 6.501, 5.9], [5.3, 8.016, 9.633], [2.16, 5.09, 19.488], [10.144, 8.758, 14.634], [3.481, 0.656, 8.063], [1.446, 3.741, 16.312], [1.668, 5.991, 7.333], [8.727, 10.469, 12.325], [1.436, 3.488, 6.034], [6.008, 9.169, 11.72], [4.922, 10.407, 11.418], [7.749, 8.847, 8.594], [6.672, 1.318, 17.767], [5.22, 0.819, 10.102], [1.824, 7.604, 11.158], [9.06, 3.06, 6.38], [9.16, 4.525, 7.024], [2.323, 1.757, 8.251], [10.205, 3.945, 11.104], [5.416, 4.88, 11.665], [1.583, 6.22, 10.37], [2.502, 4.258, 5.021], [5.231, 5.897, 5.243], [8.625, 7.744, 9.408], [9.131, 4.345, 12.217], [0.892, 1.212, 8.772], [1.892, 6.64, 8.813], [6.11, 7.692, 10.996], [0.805, 2.75, 13.637], [6.396, 6.218, 6.387], [2.04, 9.057, 11.895], [6.425, 4.864, 7.324], [9.197, 1.808, 7.413], [4.039, 3.043, 17.854], [5.918, 7.503, 7.243], [6.14, 3.351, 6.747], [2.119, 2.193, 6.698], [5.834, 2.175, 7.817], [2.853, 3.02, 9.092], [3.899, 4.96, 5.67], [4.753, 4.341, 13.106], [10.445, 3.09, 5.439], [4.702, 3.563, 5.998], [0.186, 4.132, 14.232], [2.265, 8.787, 13.441], [0.159, 5.438, 10.57], [0.629, 2.891, 12.006], [5.418, 6.499, 11.833], [3.326, 3.667, 10.477], [4.778, 4.365, 10.282], [9.232, 0.587, 9.871], [7.493, 2.953, 5.865], [3.412, 9.843, 11.396], [7.57, 7.118, 10.52], [9.644, 8.566, 10.351], [2.392, 2.603, 14.038], [9.209, 6.753, 8.231], [0.376, 6.528, 6.413], [5.028, 0.92, 8.481], [2.176, 6.342, 20.52], [9.854, 1.72, 8.896], [5.696, 10.062, 7.981], [9.309, 6.097, 6.783], [1.32, 4.409, 7.394], [0.605, 5.004, 15.545], [7.371, 10.151, 22.161], [3.529, 5.504, 18.694], [2.118, 2.416, 23.927], [5.622, 3.787, 22.452], [8.938, 2.882, 16.632], [8.893, 6.256, 19.367], [3.873, 6.371, 23.554], [2.179, 8.732, 20.169], [2.121, 3.786, 22.454], [5.653, 10.069, 18.541], [9.121, 9.037, 22.454], [3.673, 4.559, 15.565], [5.624, 5.226, 23.978], [7.301, 2.28, 19.75], [0.246, 7.335, 19.805], [7.37, 7.625, 21.97], [0.373, 6.372, 23.554], [0.368, 7.624, 21.97], [9.121, 7.667, 23.927], [5.606, 8.766, 20.314], [5.487, 4.709, 18.2], [5.623, 10.476, 23.977], [3.893, 2.045, 19.846], [1.417, 6.301, 15.127], [9.13, 3.36, 20.329], [7.492, 9.022, 18.406], [2.118, 7.666, 23.929], [0.044, 1.526, 14.514], [2.12, 9.036, 22.456], [7.373, 6.372, 23.554], [3.866, 7.624, 21.971], [5.374, 9.567, 16.352], [0.372, 1.123, 23.552], [0.371, 10.15, 22.164], [0.233, 1.77, 16.73], [4.315, 8.293, 18.22], [0.616, 0.458, 18.408], [4.847, 7.322, 14.664], [0.368, 2.374, 21.968], [7.382, 3.979, 18.552], [8.85, 0.854, 19.549], [5.483, 5.352, 14.933], [9.372, 4.528, 18.229], [9.121, 10.475, 23.978], [3.865, 2.374, 21.968], [7.248, 2.171, 16.033], [0.373, 4.901, 22.165], [2.122, 10.475, 23.978], [2.291, 3.659, 20.225], [5.619, 2.417, 23.923], [5.437, 3.52, 20.133], [4.011, 7.268, 19.903], [2.124, 5.224, 23.979], [3.872, 1.123, 23.552], [9.119, 2.417, 23.923], [3.872, 4.9, 22.164], [5.619, 7.667, 23.926], [9.122, 3.788, 22.452], [9.403, 0.228, 16.635], [7.372, 1.124, 23.55], [3.871, 10.15, 22.164], [9.163, 8.645, 20.421], [4.599, 2.124, 15.075], [5.621, 9.038, 22.453], [0.118, 1.822, 19.983], [7.367, 2.376, 21.967], [5.843, 6.267, 19.575], [7.445, 7.597, 19.86], [9.123, 5.226, 23.978], [0.731, 5.454, 18.821], [7.372, 4.903, 22.162], [3.759, 0.376, 18.551], [3.277, 2.868, 16.105], [7.27, 0.905, 13.04], [5.383, 6.33, 16.826], [9.853, 5.348, 16.512], [2.088, 1.143, 20.348], [5.691, 0.975, 20.078], [4.099, 2.493, 13.196], [7.62, 0.448, 14.788], [9.409, 10.347, 14.754], [2.749, 8.494, 16.078], [2.248, 1.41, 16.459], [4.446, 8.084, 16.256], [0.763, 10.053, 11.568], [5.398, 0.94, 12.656], [1.286, 8.065, 14.771], [7.512, 2.693, 13.707], [7.245, 5.276, 13.981], [6.208, 3.945, 16.264], [2.141, 10.201, 19.103], [9.301, 9.818, 18.304], [0.234, 2.969, 18.395], [6.826, 4.141, 11.611], [0.062, 8.442, 18.255]]}, "structure_after_r2SCAN": {"cell_angstrom": [10.5, 10.5, 29.0], "elements": "Si O O Si Si O O O O Si O O O Si O Si O Si O O O O Si O Si Si Si Si O O Si O O O Si Si Si Si O O O O Si O O O Si O O O O O O O O Si O O O O O O O O O Si O Si O Si O Si O O O Hf O O Hf O Hf Hf Hf O O Hf Hf O Hf O O O Hf O Hf O O O O O Hf Hf O O Hf O Hf O O O O O O Hf Hf O O Hf O O O O O Hf O Hf O O O Hf O Hf O O O Hf Hf O O Hf O O O O Mo Ga O O O O Ga O Ga O O Mo O O Ga O O O Ga Ga O O O", "tags": "01111010111010101101110001110011001101001000010100111111110111100010000121221121212121122221121111212221221111211112212212112222221221121211212111111111111111111111111", "positions_angstrom": [[6.169, 8.598, 8.402], [3.54, 2.465, 11.475], [9.812, 3.131, 9.722], [9.806, 10.042, 11.012], [7.883, 4.11, 12.855], [3.147, 6.063, 6.643], [2.68, 5.034, 10.893], [7.966, 6.501, 5.9], [5.338, 7.989, 9.643], [2.486, 5.103, 19.359], [10.332, 8.717, 14.643], [3.481, 0.656, 8.063], [1.711, 3.754, 16.195], [1.668, 5.991, 7.333], [8.865, 10.414, 12.33], [1.436, 3.488, 6.034], [6.096, 9.149, 11.701], [5.023, 10.393, 11.389], [7.749, 8.847, 8.594], [6.981, 1.339, 17.666], [5.303, 0.819, 10.088], [1.922, 7.597, 11.178], [9.06, 3.06, 6.38], [9.16, 4.525, 7.024], [2.323, 1.757, 8.251], [10.341, 3.913, 11.052], [5.565, 4.835, 11.581], [1.696, 6.218, 10.375], [2.502, 4.258, 5.021], [5.231, 5.897, 5.243], [8.658, 7.761, 9.385], [9.3, 4.283, 12.194], [0.892, 1.212, 8.772], [1.892, 6.64, 8.813], [6.181, 7.67, 10.986], [1.018, 2.73, 13.53], [6.396, 6.218, 6.387], [2.146, 9.074, 11.856], [6.425, 4.864, 7.324], [9.197, 1.808, 7.413], [4.335, 3.045, 17.751], [5.918, 7.503, 7.243], [6.14, 3.351, 6.747], [2.119, 2.193, 6.698], [5.834, 2.175, 7.817], [2.868, 3.028, 9.078], [3.899, 4.96, 5.67], [4.954, 4.281, 13.032], [10.445, 3.09, 5.439], [4.702, 3.563, 5.998], [0.414, 4.115, 14.125], [2.389, 8.891, 13.411], [0.295, 5.407, 10.561], [0.8, 2.851, 11.903], [5.52, 6.449, 11.797], [3.432, 3.664, 10.435], [4.904, 4.317, 10.209], [9.25, 0.593, 9.888], [7.493, 2.953, 5.865], [3.514, 9.842, 11.338], [7.646, 7.127, 10.519], [9.722, 8.573, 10.284], [2.598, 2.607, 13.956], [9.209, 6.753, 8.231], [0.376, 6.528, 6.413], [5.028, 0.92, 8.481], [2.502, 6.345, 20.402], [9.854, 1.72, 8.896], [5.696, 10.062, 7.981], [9.309, 6.097, 6.783], [1.32, 4.409, 7.394], [0.865, 5.0, 15.41], [7.707, 10.159, 22.021], [3.856, 5.518, 18.574], [2.453, 2.424, 23.787], [5.957, 3.795, 22.312], [9.226, 2.91, 16.5], [9.229, 6.27, 19.248], [4.209, 6.378, 23.414], [2.506, 8.746, 20.02], [2.456, 3.794, 22.314], [5.974, 10.071, 18.403], [9.456, 9.045, 22.314], [3.913, 4.591, 15.499], [5.959, 5.233, 23.838], [7.62, 2.283, 19.615], [0.586, 7.346, 19.665], [7.705, 7.633, 21.83], [0.709, 6.38, 23.414], [0.704, 7.632, 21.83], [9.456, 7.675, 23.788], [5.936, 8.77, 20.181], [5.8, 4.707, 18.079], [5.958, 10.483, 23.837], [4.22, 2.038, 19.716], [1.676, 6.288, 14.958], [9.461, 3.364, 20.202], [7.813, 9.024, 18.277], [2.454, 7.673, 23.79], [0.263, 1.504, 14.394], [2.456, 9.044, 22.316], [7.708, 6.38, 23.414], [4.201, 7.632, 21.831], [5.678, 9.578, 16.226], [0.707, 1.131, 23.412], [0.706, 10.158, 22.024], [0.505, 1.765, 16.599], [4.637, 8.302, 18.098], [0.912, 0.452, 18.281], [5.098, 7.335, 14.538], [0.703, 2.382, 21.828], [7.702, 3.996, 18.439], [9.168, 0.862, 19.432], [5.695, 5.364, 14.829], [9.688, 4.538, 18.106], [9.456, 10.483, 23.838], [4.2, 2.382, 21.828], [7.531, 2.2, 15.931], [0.708, 4.909, 22.025], [2.457, 10.482, 23.838], [2.614, 3.67, 20.093], [5.954, 2.425, 23.783], [5.761, 3.52, 20.006], [4.346, 7.272, 19.77], [2.459, 5.232, 23.839], [4.207, 1.131, 23.412], [9.454, 2.425, 23.784], [4.207, 4.908, 22.024], [5.954, 7.674, 23.786], [9.457, 3.796, 22.312], [9.657, 0.25, 16.532], [7.707, 1.131, 23.411], [4.206, 10.158, 22.024], [9.503, 8.662, 20.276], [4.826, 2.133, 14.981], [5.956, 9.046, 22.313], [0.443, 1.827, 19.849], [7.702, 2.384, 21.827], [6.178, 6.278, 19.439], [7.776, 7.596, 19.725], [9.458, 5.233, 23.838], [1.058, 5.458, 18.693], [7.708, 4.91, 22.022], [4.088, 0.382, 18.416], [3.532, 2.888, 16.021], [7.4, 0.859, 13.008], [5.655, 6.352, 16.702], [10.136, 5.375, 16.392], [2.41, 1.138, 20.203], [6.016, 0.974, 19.957], [4.286, 2.46, 13.12], [7.827, 0.444, 14.743], [9.605, 10.317, 14.661], [3.018, 8.457, 16.0], [2.51, 1.424, 16.374], [4.734, 8.095, 16.137], [0.865, 10.049, 11.492], [5.534, 0.913, 12.62], [1.498, 8.066, 14.743], [7.646, 2.663, 13.609], [7.438, 5.263, 13.878], [6.472, 3.952, 16.163], [2.461, 10.208, 18.938], [9.615, 9.81, 18.177], [0.534, 2.966, 18.26], [6.998, 4.143, 11.498], [0.386, 8.436, 18.107]]}, "run_times": ["melt and quench of 2 cells with the learned potential PET-MAD, 64 runs (167 atoms): 2,276 to 6,122 s each on 4 vCPUs (AMD EPYC, Intel Xeon).", "r²SCAN relaxation, 128 runs (167 atoms): 87 to 890 s each on 16 vCPUs (AMD EPYC, Intel Xeon).", "HSE06 single point, 4 runs (167 atoms): 673 to 1,024 s each on 16 vCPUs (AMD EPYC, Intel Xeon)."]}